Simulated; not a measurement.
{"formula": "TlCoGaF6", "space_group": "C2", "property": "effective masses", "method": {"name": "r²SCAN+U without spin–orbit coupling or phonons, as the bare bands' conductivity masses, averaged over each edge's carriers at 300 K", "program": "The DFT code and BoltzTraP2 26.3.1"}, "notes": ["A carrier's mass is the harmonic mean over directions.", "The distance to the next band is the least at one k-point, among the states within 0.1 eV of the edge.", "A density-of-states mass is that of one band with both spins which would hold as many carriers.", "The moments are held in their order, which a real crystal may have lost at 300 K. Another order, even of nearly the same energy, can halve or double a heavy mass.", "Values are capped at 50 mₑ. A heavier mass is only rough, and the interpolation's noise can make it far too light.", "These masses can depend strongly on the U, and with the same U two codes differed by a quarter in one of our tests. Real carriers in such a crystal may hop as small polarons, which are left out.", "Coordinates of k are in the reciprocal axes of the conventional cell.", "The remaining notes are on the crystal's structure and ground state.", "The crystal's structure is within 0.1 Å of space group P312.", "In our tests on five chlorides and bromides, the gap in r²SCAN with a U was up to 1.5 eV too narrow. We have tested no fluoride, whose gap may be several eV too narrow.", "r²SCAN+U can choose the wrong magnetic order, or give one to a crystal that really has none.", "With a U, an order of the d orbitals can distort a crystal far more than it really does."], "caution": "Some of these results are doubtful; see the notes after them.", "values": {"electron_mass_mₑ": "over 50", "electron_masses_by_direction_mₑ": {"at 23° from the normal to the bc plane": "over 50", "along b": "over 50", "at 18° from [10−1]": "over 50"}, "electron_density_of_states_mass_mₑ": 30, "effective_density_of_conduction_states_at_300_K_per_cm3": 4.1e+21, "conduction_bottom_at": "zone-boundary point k = (0, 1, 0.5)", "distance_to_the_next_conduction_band_of_its_spin_eV": 0.57, "distance_to_the_conduction_bottom_of_the_other_spin_eV": 0.44, "hole_mass_mₑ": 33, "hole_masses_by_direction_mₑ": {"at 10° from [10−1]": 15, "along b": 50, "at 17° from [101]": "over 50"}, "hole_density_of_states_mass_mₑ": 18, "effective_density_of_valence_states_at_300_K_per_cm3": 1.9e+21, "valence_top_at": "zone-boundary point k = (0, 1, 0.5)", "distance_to_the_next_valence_band_of_its_spin_eV": 0.04, "distance_to_the_valence_top_of_the_other_spin_eV": 0.51}, "structure": {"cell": {"a": 5.298, "b": 9.161, "c": 6.025, "beta": 90.16}, "sites": [["Tl", "2a", 0, 0, 0], ["Co", "2b", 0, 0.6671, 0.5], ["Ga", "2b", 0, 0.3337, 0.5], ["F", "4c", 0.1159, 0.4899, 0.6809], ["F", "4c", 0.1724, 0.1934, 0.6777], ["F", "4c", 0.2041, 0.8166, 0.6766]], "relaxed_in": "r²SCAN+U (U = 2.3 eV on Co)", "starting_structure": "a calculated one from the Alexandria database"}, "ground_state": {"method": "r²SCAN+U", "program": "dft", "energy_above_hull_meV_per_atom": 27, "magnetic_order": "ferromagnetic", "kind_of_order_is_decided_in_this_method": false}, "notes_on_the_results": {"notes": ["Electrons, whose edge lies at the zone-boundary point k = (0, 1, 0.5): 380 mₑ at 23° from the normal to the bc plane, 680 along b and 930 at 18° from [10−1], with a harmonic mean of 580. Their density-of-states mass, that of one band with both spins which would hold as many carriers as all their valleys do, is 29.7 mₑ. At the edge's own wavevector, the next band of its spin lies 0.94 eV higher. Among the states within 0.1 eV of the edge, that vertical distance falls to about 0.57 eV. The other spin's edge lies about 0.44 eV higher.", "Holes, whose edge lies at the zone-boundary point k = (0, 1, 0.5): 15.1 mₑ at 10° from [10−1], 49.7 along b and 260 at 17° from [101], with a harmonic mean of 33.2. Their density-of-states mass, that of one band with both spins which would hold as many carriers as all their valleys do, is 18.0 mₑ. At the edge's own wavevector, the next band of its spin lies 0.16 eV lower. Among the states within 0.1 eV of the edge, that vertical distance falls to about 0.04 eV. The other spin's edge lies about 0.51 eV lower.", "The remaining notes are on the crystal's structure and ground state.", "The crystal's relaxation began in space group P312 with 9 atoms in the primitive cell, and didn't keep that symmetry.", "The magnetic order is undecided, since the lowest states are too close to rank with confidence."], "on_the_method": {"known_error": "We have no test on magnets or on bands as narrow as its electrons' and holes', whose masses depend strongly on the functional and the U, and whose real carriers often hop as small polarons."}}, "run_times": {"this_property": ["r²SCAN+U single point with band energies, 4 runs (9 atoms, 294 k-points, spin-polarised): from 17 s (bands at 107 k-points) to 27 s (bands at 320 k-points) on 16 vCPUs (AMD EPYC), summing to 87 s.", "BoltzTraP2, band interpolation and Boltzmann transport (9 atoms, 4 bands, 216 irreducible k-points): 4 s on 4 vCPUs (AMD EPYC).", "Together these used 23 vCPU-minutes."]}}